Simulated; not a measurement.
{"formula": "Ca3Ag4Au4", "space_group": "Immm", "property": "electric field gradients and quadrupole couplings", "method": {"name": "r²SCAN", "program": "dft", "known_error": "These runs use's own PAW data, which differ from the ground state's."}, "notes": ["The gradients are for atoms at rest. Vzz is the tensor's principal value of largest size. A coupling is the size of eQVzz/h, for the isotope's tabulated quadrupole moment Q (Stone, IAEA, INDC(NDS)-0833, 2021). A site's number counts its element's sites in the structure's order.", "Spin–orbit coupling is left out, which can move the gradients at and beside Au. In our tests it moved some heavy elements' by next to nothing, and Bi's in Bi₂Se₃ by over half."], "caution": "Some of these results are doubtful; see the notes after them.", "structure": {"cell": {"a": 4.357, "b": 7.61, "c": 14.792}, "sites": [["Ca", "2a", 0, 0, 0], ["Ca", "4j", 0.5, 0, 0.3704], ["Ag", "8l", 0, 0.3016, 0.3264], ["Au", "4h", 0, 0.1837, 0.5], ["Au", "4i", 0, 0, 0.218]], "relaxed_in": "r²SCAN", "starting_structure": "a calculated one from the Alexandria database"}, "values": {"sites": {"Ca1": {"Vzz_1e21_V_per_m2": -0.22, "asymmetry": 0.46, "isotope": "43Ca", "quadrupole_coupling_size_MHz": 0.216, "highest_NQR_line_MHz": 0.045}, "Ca2": {"Vzz_1e21_V_per_m2": 1.61, "asymmetry": 0.7, "isotope": "43Ca", "quadrupole_coupling_size_MHz": 1.59, "highest_NQR_line_MHz": 0.323}, "Ag": {"Vzz_1e21_V_per_m2": 1.17, "asymmetry": 0.51}, "Au1": {"Vzz_1e21_V_per_m2": 21.3, "asymmetry": 0.64, "Vzz_axis": "along a", "isotope": "197Au", "quadrupole_coupling_size_MHz": 281, "highest_NQR_line_MHz": 150}, "Au2": {"Vzz_1e21_V_per_m2": 16.6, "asymmetry": 0.08, "Vzz_axis": "along c", "isotope": "197Au", "quadrupole_coupling_size_MHz": 220, "highest_NQR_line_MHz": 110}}}, "ground_state": {"method": "r²SCAN", "program": "dft", "energy_above_hull_meV_per_atom": 53, "magnetic_order": "none"}, "notes_on_the_results": {"notes": ["By Löwdin's projections in the DFT code, Au1's d orbitals hold 9.76 electrons, and dxy + dx²−y² − (dxz + dyz)/2 − dz² is 0.00, with z along the axis of Vzz; Au2's d orbitals hold 9.78 electrons, and dxy + dx²−y² − (dxz + dyz)/2 − dz² is 0.00, with z along the axis of Vzz. These counts move charge from anions to cations, so they compare only between sites with like neighbours, and to about 0.03 electron. A positive imbalance makes Vzz more positive, but uneven p orbitals, which aren't counted, often outweigh it.", "The gradient at Au1 and Au2 is less sure than the known error says. Those of linear gold(I) were 11 to 38% too small, and those of square-planar gold(III) up to 1.9 mm/s off, most of all where the measured one is near zero.", "At Ca1, Ca2 and Ag, a coarser mesh of k-points may change the gradient by up to a quarter, or by 0.04 × 10²¹ V/m² where it is small."]}, "run_times": {"this_property": ["r²SCAN single point with electric field gradients (11 atoms, 960 k-points): 2.1 min on 4 vCPUs (Intel Xeon).", "r²SCAN single point with electric field gradients on a coarser k-mesh as a check (11 atoms, 432 k-points): 80 s on 4 vCPUs (Intel Xeon).", "r²SCAN single point (11 atoms, 432 k-points): 15 s on 16 vCPUs (AMD EPYC).", "Together these used 18 vCPU-minutes."]}}